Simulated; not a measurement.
{"formula": "RaSO4", "space_group": "Pnma", "property": "electric field gradients and quadrupole couplings", "method": {"name": "r²SCAN", "program": "dft", "known_error": "In our tests on 74 crystals, 83 quadrupole couplings of various elements lay typically 10% from the measured ones, and within 25% four times in five, though small ones can be far off."}, "notes": ["The gradients are for atoms at rest. Vzz is the tensor's principal value of largest size. A coupling is the size of eQVzz/h, for the isotope's tabulated quadrupole moment Q (Stone, IAEA, INDC(NDS)-0833, 2021). A site's number counts its element's sites in the structure's order.", "We haven't compared a gradient at Ra with measurement, so the known error doesn't cover it.", "The values leave out spin–orbit coupling.", "The remaining notes are on the crystal's structure and ground state.", "Rough estimates, from structures that learned potentials relaxed, put some other structures of this formula higher, and DFT didn't calculate them.", "Nearly all the compounds of Ra from which the hull is built are copies of like elements' compounds, so a missing competing phase is likelier than usual.", "The gap in r²SCAN is typically 20 to 30% too narrow, by our tests."], "structure": {"cell": {"a": 9.169, "b": 5.535, "c": 7.342}, "sites": [["Ra", "4c", 0.1851, 0.25, 0.1588], ["S", "4c", 0.0621, 0.25, 0.6932], ["O", "4c", 0.1781, 0.25, 0.5532], ["O", "4c", 0.415, 0.25, 0.8864], ["O", "8d", 0.0804, 0.0322, 0.811]], "relaxed_in": "r²SCAN", "starting_structure": "a guess, made by putting other elements into another crystal's structure, with its cell estimated from like compounds, by learned potentials and a fit to DFT's volumes"}, "values": {"sites": {"Ra": {"Vzz_1e21_V_per_m2": -13.8, "asymmetry": 0.79}, "S": {"Vzz_1e21_V_per_m2": -0.9, "asymmetry": 0.73, "isotope": "33S", "quadrupole_coupling_size_MHz": 1.51, "highest_NQR_line_MHz": 0.818}, "O1": {"Vzz_1e21_V_per_m2": 13.2, "asymmetry": 0.03, "Vzz_axis": "towards a neighbouring S", "isotope": "17O", "quadrupole_coupling_size_MHz": 8.18, "highest_NQR_line_MHz": 2.45}, "O2": {"Vzz_1e21_V_per_m2": 13.1, "asymmetry": 0.01, "Vzz_axis": "towards a neighbouring S", "isotope": "17O", "quadrupole_coupling_size_MHz": 8.11, "highest_NQR_line_MHz": 2.43}, "O3": {"Vzz_1e21_V_per_m2": 13.1, "asymmetry": 0.03, "Vzz_axis": "towards a neighbouring S", "isotope": "17O", "quadrupole_coupling_size_MHz": 8.08, "highest_NQR_line_MHz": 2.42}}}, "ground_state": {"method": "r²SCAN", "program": "dft", "energy_above_hull_meV_per_atom": 0, "magnetic_order": "none"}, "notes_on_the_results": {"notes": ["By Löwdin's projections, O1's p orbital along the axis of Vzz holds 1.44 electrons, and the two across it 1.77 each on average; O2's p orbital along the axis of Vzz holds 1.44 electrons, and the two across it 1.77 each on average; O3's p orbital along the axis of Vzz holds 1.44 electrons, and the two across it 1.77 each on average. These counts move charge from anions to cations, so they compare only between sites with like neighbours, and to about 0.03 electron. In our tests such counts followed large changes of a gradient, but not always those of about 10%."]}, "run_times": {"this_property": ["r²SCAN single point with electric field gradients (24 atoms, 96 k-points): 1.8 min on 4 vCPUs (Intel Xeon).", "r²SCAN single point (24 atoms, 96 k-points): 2.6 min on 4 vCPUs (Intel Xeon).", "Together these used 18 vCPU-minutes."]}}